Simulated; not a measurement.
{"material": "amorphous P₀.₉Ga₀.₁O₂.₄ on Ge", "family": "amorphous insulators on silicon, germanium and other cubic channels", "design": {"channel": "Ge", "host": "P", "guest": "Ga", "share": 0.1, "nitrogen": 0}, "what": "one periodic stack of amorphous P₀.₉Ga₀.₁O₂.₄ and Ge(001), with two interfaces", "formula": "Ga4Ge88O112P36", "method": "A stack is periodic, with two abrupt interfaces on Ge(001), and has no native oxide, interlayer, hydrogen or fixed charge. The insulator has just enough extra anions to take the electrons of the faces' cut bonds. The insulator was melted and quenched between the faces by the learned potential PET-MAD, with every mass set to 25 u, under restraints that keep the channel whole, its back bonds free of anions, the anions apart and the film unpolarised. Then r²SCAN relaxed it for up to about eight steps at one k-point, with the channel's inner planes held, and lined up the two sides by the potentials at their atoms. The insulator's edges are medians over 6 cells of the glass alone, which PET-MAD quenched and r²SCAN relaxed. They are from PBE0 with 1/ε∞ of exact exchange, in one snapshot of PET-MAD's zero-point and 300 K vibrations. The channel's edges are HSE06's at r²SCAN's lattice, with the valence edge raised as spin–orbit coupling raises r²SCAN's. The code is our DFT code, but for the channel's lattice and spin–orbit shift and the glass's ε∞, which are VASP's.", "check_against_measurements": {"summary": "This method failed its check, against internal photoemission from one group on 12 channels and photoemission from seven groups on silicon. Between channels, a change in the insulator's conduction edge over the channel's valence edge was 0.68 eV off (root mean square), where 0.5 was allowed and predicting no change gives 0.70. A change of insulator was 0.69 eV off for electrons, against 0.64, and 0.87 for holes, against 0.92. Without silica, both were about twice as far off as predicting no change. Against internal photoemission, the conduction edges of insulators other than silica lay 0.5 eV too low on silicon, on average, and 0.5 eV too high on germanium. Barriers for holes were 0.7 eV too high on average, and Al₂O₃'s and HfO₂'s on silicon 0.9 to 2.3 eV too high. Nine of the alloy channels weren't compared, SiGe among them. The channel's gap, which the barrier for electrons subtracts, is unchecked, as are the density, the permittivity and the bonds.", "properties": {}}, "caveats": ["The potential feels no long-range field, and it sets where the ions near the interface end up, and so the interface's dipole. Melting eight pairs again in r²SCAN moved their mean barriers by up to 0.7 eV, and the standard errors leave that out.", "A stack has a gap if r²SCAN gives it over 0.3 eV at its one k-point. The others are averaged in, and the mean is unsound if they are the majority.", "By our own rule, a cell is partly crystallised if its cations' strongest Bragg peak is over half a perfect crystal's. Glassy ones have 0.15 to 0.4 of it, and some lie between.", "The hybrid's gaps of these glasses can miss those of real films by about 2 eV either way. Silica's is 9.9 eV against a measured 8.9 (Afanas'ev and Stesmans, 2000)."], "this_stack": {"electron_barrier_ev": null, "hole_barrier_ev": null, "r2scan_gap_at_one_k_point_ev": 0.082}, "mean_of_all_stacks": {"electron_barrier_ev": null, "hole_barrier_ev": null, "percent_with_a_gap": 30.0}, "partly_crystallised": false, "strongest_bragg_peak_of_the_cations": 0.225, "mean_atom_of_the_channel_faces": {"bonds_to_insulator_anions": 2.188, "bonds_to_insulator_cations": 0.0, "bonds_along_the_face": 0.125, "share_with_under_four_bonds": 0.0}, "largest_force_left_ev_angstrom": 0.412, "quench_ps": 14.4, "structure_from_learned_potential": {"lattice_angstrom": [[11.361, 0.0, 0.0], [0.0, 11.361, 0.0], [0.0, 0.0, 35.737]], "sites_fractional": [["Ge", 0.0206, 0.0133, 0.3968], ["Ge", 0.2134, 0.2317, 0.3988], ["Ge", 0.0335, 0.6107, 0.4192], ["Ge", 0.2642, 0.7496, 0.3917], ["Ge", 0.4585, 0.9618, 0.3991], ["Ge", 0.7505, 0.2465, 0.3949], ["Ge", 0.5406, 0.5207, 0.395], ["Ge", 0.7367, 0.7391, 0.3932], ["Ge", 0.1054, 0.3947, 0.3657], ["Ge", 0.3656, 0.1247, 0.3609], ["Ge", 0.1266, 0.8729, 0.3568], ["Ge", 0.3846, 0.617, 0.3562], ["Ge", 0.6276, 0.3691, 0.3541], ["Ge", 0.8896, 0.1304, 0.3571], ["Ge", 0.6178, 0.8784, 0.3578], ["Ge", 0.8909, 0.6214, 0.362], ["Ge", 0.0094, 0.2611, 0.3188], ["Ge", 0.25, 0.0008, 0.3181], ["Ge", 0.0007, 0.7491, 0.3186], ["Ge", 0.2471, 0.4912, 0.3205], ["Ge", 0.4939, 0.2444, 0.3184], ["Ge", 0.7516, 0.0045, 0.32], ["Ge", 0.5018, 0.75, 0.3172], ["Ge", 0.7584, 0.5003, 0.3191], ["Ge", 0.125, 0.125, 0.2782], ["Ge", 0.375, 0.375, 0.2782], ["Ge", 0.125, 0.625, 0.2782], ["Ge", 0.375, 0.875, 0.2782], ["Ge", 0.625, 0.125, 0.2782], ["Ge", 0.875, 0.375, 0.2782], ["Ge", 0.625, 0.625, 0.2782], ["Ge", 0.875, 0.875, 0.2782], ["Ge", 0.0, 0.0, 0.2384], ["Ge", 0.25, 0.25, 0.2384], ["Ge", 0.0, 0.5, 0.2384], ["Ge", 0.25, 0.75, 0.2384], ["Ge", 0.5, 0.0, 0.2384], ["Ge", 0.75, 0.25, 0.2384], ["Ge", 0.5, 0.5, 0.2384], ["Ge", 0.75, 0.75, 0.2384], ["Ge", 0.125, 0.375, 0.1987], ["Ge", 0.375, 0.125, 0.1987], ["Ge", 0.125, 0.875, 0.1987], ["Ge", 0.375, 0.625, 0.1987], ["Ge", 0.625, 0.375, 0.1987], ["Ge", 0.875, 0.125, 0.1987], ["Ge", 0.625, 0.875, 0.1987], ["Ge", 0.875, 0.625, 0.1987], ["Ge", 0.0, 0.25, 0.159], ["Ge", 0.25, 0.0, 0.159], ["Ge", 0.0, 0.75, 0.159], ["Ge", 0.25, 0.5, 0.159], ["Ge", 0.5, 0.25, 0.159], ["Ge", 0.75, 0.0, 0.159], ["Ge", 0.5, 0.75, 0.159], ["Ge", 0.75, 0.5, 0.159], ["Ge", 0.125, 0.125, 0.1192], ["Ge", 0.375, 0.375, 0.1192], ["Ge", 0.125, 0.625, 0.1192], ["Ge", 0.375, 0.875, 0.1192], ["Ge", 0.625, 0.125, 0.1192], ["Ge", 0.875, 0.375, 0.1192], ["Ge", 0.625, 0.625, 0.1192], ["Ge", 0.875, 0.875, 0.1192], ["Ge", 0.0089, 0.9919, 0.0789], ["Ge", 0.2561, 0.2508, 0.0782], ["Ge", 0.0069, 0.492, 0.0807], ["Ge", 0.2603, 0.7541, 0.0772], ["Ge", 0.5004, 0.9987, 0.079], ["Ge", 0.7543, 0.2465, 0.0801], ["Ge", 0.5045, 0.4985, 0.0779], ["Ge", 0.7464, 0.7557, 0.0784], ["Ge", 0.1321, 0.3746, 0.0368], ["Ge", 0.3962, 0.1411, 0.0392], ["Ge", 0.1384, 0.8804, 0.0352], ["Ge", 0.4013, 0.6373, 0.0356], ["Ge", 0.6255, 0.3629, 0.0395], ["Ge", 0.8854, 0.1203, 0.0427], ["Ge", 0.617, 0.8727, 0.0361], ["Ge", 0.8784, 0.6218, 0.0452], ["Ge", 0.0037, 0.2354, 0.9978], ["Ge", 0.2434, 0.0427, 0.9992], ["Ge", 0.0489, 0.6967, 0.0116], ["Ge", 0.2207, 0.5583, 0.0069], ["Ge", 0.5404, 0.238, 0.9844], ["Ge", 0.7368, 0.0276, 0.0033], ["Ge", 0.5566, 0.6988, 0.9821], ["Ge", 0.795, 0.4613, 0.0073], ["O", 0.0058, 0.2003, 0.6372], ["O", 0.6406, 0.1447, 0.8908], ["O", 0.4798, 0.7893, 0.95], ["O", 0.6718, 0.5559, 0.7555], ["O", 0.6104, 0.7741, 0.5806], ["P", 0.4124, 0.5037, 0.7891], ["P", 0.7612, 0.6118, 0.7277], ["O", 0.412, 0.7224, 0.7077], ["O", 0.3674, 0.5485, 0.7493], ["P", 0.9679, 0.1506, 0.6782], ["O", 0.3466, 0.3021, 0.5076], ["O", 0.6066, 0.3411, 0.9502], ["O", 0.6152, 0.8774, 0.6474], ["O", 0.2993, 0.5357, 0.8133], ["O", 0.7535, 0.5045, 0.961], ["O", 0.8971, 0.5153, 0.8589], ["P", 0.0944, 0.711, 0.7432], ["O", 0.2748, 0.5938, 0.688], ["P", 0.3606, 0.2906, 0.9228], ["O", 0.8413, 0.2283, 0.6781], ["O", 0.0426, 0.4356, 0.6861], ["O", 0.7921, 0.9774, 0.9614], ["O", 0.957, 0.0475, 0.8143], ["O", 0.7333, 0.1186, 0.6277], ["O", 0.3143, 0.0071, 0.9538], ["O", 0.409, 0.3847, 0.9004], ["O", 0.8653, 0.145, 0.8897], ["P", 0.7595, 0.116, 0.6724], ["P", 0.9107, 0.3625, 0.5518], ["P", 0.1948, 0.6281, 0.8113], ["O", 0.3086, 0.2017, 0.5665], ["O", 0.5279, 0.4521, 0.4417], ["P", 0.6653, 0.8208, 0.6142], ["O", 0.0936, 0.564, 0.833], ["O", 0.1269, 0.092, 0.5875], ["P", 0.035, 0.8408, 0.9158], ["P", 0.1009, 0.6071, 0.9349], ["O", 0.5408, 0.5526, 0.9595], ["O", 0.6315, 0.3621, 0.4983], ["O", 0.1338, 0.1052, 0.4131], ["O", 0.4813, 0.9586, 0.908], ["O", 0.0864, 0.0517, 0.7567], ["O", 0.2845, 0.9386, 0.8767], ["O", 0.1608, 0.0132, 0.8226], ["O", 0.0085, 0.2694, 0.57], ["P", 0.966, 0.5342, 0.6926], ["O", 0.1875, 0.6357, 0.4172], ["O", 0.6697, 0.1161, 0.4875], ["O", 0.5072, 0.6038, 0.7989], ["O", 0.5165, 0.0125, 0.4447], ["O", 0.7012, 0.7066, 0.8075], ["O", 0.9972, 0.7592, 0.4314], ["O", 0.4151, 0.0891, 0.5115], ["O", 0.4585, 0.7515, 0.879], ["O", 0.0196, 0.7943, 0.7639], ["O", 0.1995, 0.7756, 0.7234], ["O", 0.0319, 0.6473, 0.71], ["O", 0.9119, 0.4708, 0.573], ["O", 0.9051, 0.8067, 0.9137], ["P", 0.7644, 0.6025, 0.6472], ["O", 0.1512, 0.6116, 0.7677], ["O", 0.806, 0.9157, 0.7883], ["O", 0.087, 0.0634, 0.6853], ["O", 0.0762, 0.9037, 0.9494], ["P", 0.9073, 0.8404, 0.4532], ["P", 0.172, 0.9853, 0.8654], ["O", 0.1608, 0.1759, 0.4948], ["O", 0.8378, 0.3544, 0.9112], ["Ga", 0.6623, 0.2185, 0.5314], ["O", 0.8817, 0.037, 0.6741], ["P", 0.159, 0.243, 0.8819], ["P", 0.5178, 0.8188, 0.9078], ["O", 0.9973, 0.3201, 0.4418], ["O", 0.6815, 0.175, 0.999], ["O", 0.7071, 0.736, 0.9787], ["P", 0.029, 0.4008, 0.4725], ["P", 0.0176, 0.16, 0.5955], ["O", 0.6391, 0.6301, 0.4108], ["O", 0.0602, 0.9087, 0.8771], ["O", 0.516, 0.2472, 0.5506], ["O", 0.5172, 0.0907, 0.9621], ["O", 0.1354, 0.1456, 0.9887], ["P", 0.6359, 0.4704, 0.9414], ["P", 0.0761, 0.1086, 0.7996], ["O", 0.2192, 0.2771, 0.9209], ["P", 0.2783, 0.1174, 0.6026], ["O", 0.1367, 0.1059, 0.8863], ["O", 0.9065, 0.8324, 0.4937], ["Ga", 0.8597, 0.7649, 0.7905], ["O", 0.9135, 0.5756, 0.7899], ["O", 0.8024, 0.2873, 0.5467], ["P", 0.9194, 0.2525, 0.9112], ["P", 0.1285, 0.1323, 0.7222], ["O", 0.7036, 0.0823, 0.5599], ["P", 0.4021, 0.1948, 0.5345], ["O", 0.7784, 0.9154, 0.6002], ["O", 0.6787, 0.4868, 0.8231], ["O", 0.8588, 0.5135, 0.7211], ["O", 0.2233, 0.7487, 0.8203], ["O", 0.9027, 0.5922, 0.6584], ["P", 0.7401, 0.162, 0.8657], ["O", 0.2861, 0.2717, 0.4417], ["P", 0.6029, 0.1132, 0.4515], ["O", 0.2209, 0.2818, 0.8488], ["O", 0.9213, 0.3772, 0.999], ["O", 0.3955, 0.1583, 0.9077], ["P", 0.9521, 0.5943, 0.8299], ["O", 0.5355, 0.2369, 0.4474], ["O", 0.0137, 0.2183, 0.7146], ["O", 0.3863, 0.2847, 0.9655], ["O", 0.2609, 0.1944, 0.6349], ["P", 0.6081, 0.3555, 0.4576], ["O", 0.0074, 0.6507, 0.9649], ["O", 0.9369, 0.7271, 0.8366], ["O", 0.0077, 0.5337, 0.4625], ["O", 0.3613, 0.8507, 0.416], ["O", 0.8091, 0.7267, 0.7403], ["O", 0.7564, 0.2789, 0.8453], ["O", 0.6593, 0.0909, 0.6954], ["O", 0.9105, 0.078, 0.5871], ["O", 0.0697, 0.5004, 0.9151], ["P", 0.4253, 0.0507, 0.9333], ["Ga", 0.7606, 0.4278, 0.8666], ["P", 0.2834, 0.7373, 0.6887], ["O", 0.7275, 0.3439, 0.4359], ["O", 0.453, 0.3842, 0.7917], ["O", 0.6524, 0.8246, 0.9057], ["O", 0.7526, 0.061, 0.8358], ["O", 0.1649, 0.398, 0.4834], ["O", 0.0296, 0.2894, 0.8864], ["P", 0.8253, 0.0442, 0.7973], ["O", 0.7042, 0.6269, 0.6888], ["O", 0.8066, 0.1335, 0.7688], ["P", 0.4024, 0.5784, 0.7077], ["O", 0.9631, 0.208, 0.9486], ["O", 0.7831, 0.8132, 0.4346], ["P", 0.7744, 0.0462, 0.5928], ["O", 0.11, 0.7213, 0.9088], ["O", 0.9435, 0.9659, 0.4374], ["P", 0.6472, 0.59, 0.8], ["O", 0.4942, 0.5089, 0.691], ["O", 0.6503, 0.4927, 0.9001], ["O", 0.7681, 0.7244, 0.6292], ["O", 0.2422, 0.1865, 0.7272], ["Ga", 0.7692, 0.834, 0.9406], ["O", 0.2637, 0.8052, 0.6554], ["O", 0.2216, 0.5956, 0.957], ["O", 0.9622, 0.3776, 0.5099], ["O", 0.7132, 0.4997, 0.6302], ["O", 0.6837, 0.1138, 0.416], ["P", 0.2356, 0.2724, 0.4829], ["O", 0.3338, 0.0029, 0.5985]]}, "structure_after_r2scan": {"lattice_angstrom": [[11.361, 0.0, 0.0], [0.0, 11.361, 0.0], [0.0, 0.0, 35.737]], "sites_fractional": [["Ge", 0.0108, 0.0148, 0.3935], ["Ge", 0.1999, 0.2321, 0.3982], ["Ge", 0.0199, 0.631, 0.4267], ["Ge", 0.2538, 0.75, 0.393], ["Ge", 0.4509, 0.9609, 0.3982], ["Ge", 0.742, 0.2478, 0.3948], ["Ge", 0.532, 0.52, 0.3938], ["Ge", 0.7312, 0.737, 0.3943], ["Ge", 0.101, 0.3943, 0.3621], ["Ge", 0.3604, 0.1269, 0.3612], ["Ge", 0.1216, 0.8726, 0.3563], ["Ge", 0.3757, 0.6185, 0.3568], ["Ge", 0.6231, 0.3709, 0.3538], ["Ge", 0.8824, 0.1346, 0.356], ["Ge", 0.6149, 0.878, 0.3581], ["Ge", 0.8934, 0.623, 0.3649], ["Ge", 0.0061, 0.2601, 0.3173], ["Ge", 0.2482, 0.0008, 0.3181], ["Ge", 0.9981, 0.7468, 0.3184], ["Ge", 0.2446, 0.4919, 0.3192], ["Ge", 0.4912, 0.2434, 0.3182], ["Ge", 0.7475, 0.0036, 0.3195], ["Ge", 0.4989, 0.7482, 0.3176], ["Ge", 0.7585, 0.5009, 0.3198], ["Ge", 0.125, 0.125, 0.2782], ["Ge", 0.375, 0.375, 0.2782], ["Ge", 0.125, 0.625, 0.2782], ["Ge", 0.375, 0.875, 0.2782], ["Ge", 0.625, 0.125, 0.2782], ["Ge", 0.875, 0.375, 0.2782], ["Ge", 0.625, 0.625, 0.2782], ["Ge", 0.875, 0.875, 0.2782], ["Ge", 0.0, 0.0, 0.2384], ["Ge", 0.25, 0.25, 0.2384], ["Ge", 0.0, 0.5, 0.2384], ["Ge", 0.25, 0.75, 0.2384], ["Ge", 0.5, 0.0, 0.2384], ["Ge", 0.75, 0.25, 0.2384], ["Ge", 0.5, 0.5, 0.2384], ["Ge", 0.75, 0.75, 0.2384], ["Ge", 0.125, 0.375, 0.1987], ["Ge", 0.375, 0.125, 0.1987], ["Ge", 0.125, 0.875, 0.1987], ["Ge", 0.375, 0.625, 0.1987], ["Ge", 0.625, 0.375, 0.1987], ["Ge", 0.875, 0.125, 0.1987], ["Ge", 0.625, 0.875, 0.1987], ["Ge", 0.875, 0.625, 0.1987], ["Ge", 0.0, 0.25, 0.159], ["Ge", 0.25, 0.0, 0.159], ["Ge", 0.0, 0.75, 0.159], ["Ge", 0.25, 0.5, 0.159], ["Ge", 0.5, 0.25, 0.159], ["Ge", 0.75, 0.0, 0.159], ["Ge", 0.5, 0.75, 0.159], ["Ge", 0.75, 0.5, 0.159], ["Ge", 0.125, 0.125, 0.1192], ["Ge", 0.375, 0.375, 0.1192], ["Ge", 0.125, 0.625, 0.1192], ["Ge", 0.375, 0.875, 0.1192], ["Ge", 0.625, 0.125, 0.1192], ["Ge", 0.875, 0.375, 0.1192], ["Ge", 0.625, 0.625, 0.1192], ["Ge", 0.875, 0.875, 0.1192], ["Ge", 0.0034, 0.9977, 0.0789], ["Ge", 0.2523, 0.2532, 0.0776], ["Ge", 0.0038, 0.4912, 0.0806], ["Ge", 0.2502, 0.7608, 0.0782], ["Ge", 0.4962, 0.9957, 0.0763], ["Ge", 0.7497, 0.25, 0.0798], ["Ge", 0.5011, 0.4988, 0.0786], ["Ge", 0.7498, 0.7506, 0.0805], ["Ge", 0.1226, 0.3711, 0.0359], ["Ge", 0.3824, 0.1363, 0.0372], ["Ge", 0.1267, 0.883, 0.0348], ["Ge", 0.374, 0.6269, 0.0396], ["Ge", 0.6184, 0.3641, 0.0389], ["Ge", 0.8826, 0.1284, 0.0418], ["Ge", 0.639, 0.8725, 0.0366], ["Ge", 0.8717, 0.6173, 0.0452], ["Ge", 0.9924, 0.2432, 0.9955], ["Ge", 0.2267, 0.0432, 0.9978], ["Ge", 0.0361, 0.6998, 0.0127], ["Ge", 0.1984, 0.5551, 0.0076], ["Ge", 0.5203, 0.2313, 0.9858], ["Ge", 0.7377, 0.033, 0.0031], ["Ge", 0.4955, 0.6848, 0.986], ["Ge", 0.7825, 0.4644, 0.0062], ["O", 0.9715, 0.193, 0.6354], ["O", 0.6307, 0.1238, 0.8955], ["O", 0.4266, 0.7755, 0.9521], ["O", 0.6213, 0.5283, 0.7528], ["O", 0.5743, 0.7736, 0.5841], ["P", 0.3499, 0.4886, 0.7824], ["P", 0.707, 0.5878, 0.7245], ["O", 0.35, 0.7211, 0.7062], ["O", 0.3054, 0.5359, 0.7429], ["P", 0.933, 0.1473, 0.677], ["O", 0.3229, 0.2986, 0.5075], ["O", 0.593, 0.3426, 0.9536], ["O", 0.5826, 0.8849, 0.6493], ["O", 0.2392, 0.5276, 0.8069], ["O", 0.7263, 0.5216, 0.9623], ["O", 0.8488, 0.5111, 0.8564], ["P", 0.0318, 0.708, 0.7387], ["O", 0.2124, 0.5992, 0.6827], ["P", 0.3484, 0.2769, 0.9191], ["O", 0.8104, 0.2328, 0.6755], ["O", 0.0029, 0.4291, 0.686], ["O", 0.778, 0.9755, 0.9599], ["O", 0.9214, 0.0, 0.8089], ["O", 0.7044, 0.1191, 0.6256], ["O", 0.2955, 0.9978, 0.9531], ["O", 0.4029, 0.3652, 0.8957], ["O", 0.8511, 0.1453, 0.8859], ["P", 0.7234, 0.1242, 0.6706], ["P", 0.8875, 0.3549, 0.5479], ["P", 0.1389, 0.6242, 0.8053], ["O", 0.2811, 0.1952, 0.565], ["O", 0.516, 0.451, 0.4402], ["P", 0.6314, 0.8219, 0.6172], ["O", 0.0387, 0.5658, 0.829], ["O", 0.0988, 0.0855, 0.5868], ["P", 0.0142, 0.8368, 0.9144], ["P", 0.0776, 0.6049, 0.9358], ["O", 0.5119, 0.5487, 0.9604], ["O", 0.6091, 0.3572, 0.4976], ["O", 0.1236, 0.1038, 0.412], ["O", 0.4635, 0.9406, 0.9097], ["O", 0.0538, 0.0419, 0.7548], ["O", 0.2617, 0.9355, 0.8731], ["O", 0.1276, 0.0047, 0.8201], ["O", 0.9818, 0.2617, 0.5681], ["P", 0.9178, 0.5216, 0.6903], ["O", 0.1753, 0.6459, 0.4217], ["O", 0.6546, 0.1178, 0.4864], ["O", 0.4499, 0.583, 0.7926], ["O", 0.5075, 0.0111, 0.4435], ["O", 0.6394, 0.6888, 0.8025], ["O", 0.9916, 0.772, 0.4462], ["O", 0.3956, 0.0872, 0.5108], ["O", 0.4311, 0.7344, 0.8809], ["O", 0.9523, 0.7873, 0.7591], ["O", 0.1368, 0.7769, 0.7205], ["O", 0.9722, 0.6447, 0.7047], ["O", 0.8988, 0.4698, 0.5648], ["O", 0.883, 0.8004, 0.9108], ["P", 0.7148, 0.5905, 0.6435], ["O", 0.0893, 0.6072, 0.7626], ["O", 0.7399, 0.9036, 0.787], ["O", 0.0493, 0.0567, 0.6835], ["O", 0.0488, 0.9026, 0.948], ["P", 0.8868, 0.8583, 0.4557], ["P", 0.1476, 0.9806, 0.8626], ["O", 0.1395, 0.1705, 0.4916], ["O", 0.813, 0.3502, 0.9095], ["Ga", 0.6364, 0.2152, 0.5309], ["O", 0.8403, 0.039, 0.6753], ["P", 0.138, 0.2374, 0.8785], ["P", 0.4813, 0.799, 0.9117], ["O", 0.9859, 0.3316, 0.4363], ["O", 0.6637, 0.1691, 0.9985], ["O", 0.6277, 0.7643, 0.9968], ["P", 0.0078, 0.3993, 0.471], ["P", 0.9879, 0.1527, 0.594], ["O", 0.6315, 0.6277, 0.4095], ["O", 0.0381, 0.9019, 0.8756], ["O", 0.4905, 0.245, 0.5511], ["O", 0.4992, 0.0805, 0.962], ["O", 0.1209, 0.1462, 0.9859], ["P", 0.6131, 0.4718, 0.943], ["P", 0.0282, 0.0885, 0.7981], ["O", 0.207, 0.2697, 0.9161], ["P", 0.2471, 0.1204, 0.6025], ["O", 0.112, 0.1008, 0.8837], ["O", 0.8722, 0.8894, 0.4947], ["Ga", 0.7944, 0.7517, 0.7859], ["O", 0.8553, 0.5689, 0.7872], ["O", 0.7758, 0.2833, 0.5475], ["P", 0.8998, 0.2528, 0.9095], ["P", 0.0937, 0.123, 0.7206], ["O", 0.6742, 0.0754, 0.5587], ["P", 0.3785, 0.1917, 0.534], ["O", 0.7466, 0.9113, 0.6014], ["O", 0.6206, 0.4726, 0.8225], ["O", 0.8134, 0.4983, 0.7194], ["O", 0.1731, 0.7443, 0.813], ["O", 0.8508, 0.5629, 0.6544], ["P", 0.7179, 0.1515, 0.8669], ["O", 0.2662, 0.278, 0.4414], ["P", 0.5924, 0.1131, 0.4498], ["O", 0.1928, 0.2731, 0.8439], ["O", 0.9025, 0.3796, 0.9929], ["O", 0.3801, 0.142, 0.9059], ["P", 0.8969, 0.5918, 0.8266], ["O", 0.5232, 0.2352, 0.4443], ["O", 0.9796, 0.2114, 0.7138], ["O", 0.3699, 0.2761, 0.9619], ["O", 0.2244, 0.2045, 0.6327], ["P", 0.594, 0.3534, 0.4566], ["O", 0.989, 0.6541, 0.9662], ["O", 0.8753, 0.7234, 0.8328], ["O", 0.9879, 0.5348, 0.4661], ["O", 0.3541, 0.8514, 0.4152], ["O", 0.7433, 0.7084, 0.7355], ["O", 0.7129, 0.2685, 0.846], ["O", 0.6182, 0.1135, 0.6924], ["O", 0.8815, 0.0696, 0.5851], ["O", 0.0391, 0.5005, 0.916], ["P", 0.4085, 0.0394, 0.9334], ["Ga", 0.7174, 0.4198, 0.8652], ["P", 0.2242, 0.7422, 0.6862], ["O", 0.7162, 0.343, 0.4364], ["O", 0.3839, 0.3672, 0.785], ["O", 0.6176, 0.7841, 0.916], ["O", 0.7273, 0.0501, 0.8369], ["O", 0.1404, 0.3936, 0.485], ["O", 0.0126, 0.2905, 0.8863], ["P", 0.7868, 0.0246, 0.7965], ["O", 0.6514, 0.5882, 0.685], ["O", 0.7793, 0.1217, 0.7701], ["P", 0.3395, 0.5775, 0.7023], ["O", 0.9405, 0.2042, 0.9471], ["O", 0.773, 0.7991, 0.4383], ["P", 0.7445, 0.0409, 0.5918], ["O", 0.0895, 0.7181, 0.9089], ["O", 0.9133, 0.9677, 0.4294], ["P", 0.5894, 0.5694, 0.7965], ["O", 0.4311, 0.5126, 0.6838], ["O", 0.6229, 0.4913, 0.9015], ["O", 0.7266, 0.7224, 0.6345], ["O", 0.2085, 0.1755, 0.7243], ["Ga", 0.7492, 0.8484, 0.9336], ["O", 0.21, 0.8182, 0.6545], ["O", 0.1994, 0.5889, 0.957], ["O", 0.9304, 0.3534, 0.5043], ["O", 0.6621, 0.5064, 0.6185], ["O", 0.6763, 0.1132, 0.415], ["P", 0.2134, 0.2704, 0.4822], ["O", 0.3092, 0.0083, 0.6028]]}, "definitions": "The barrier for holes is the channel's valence edge less the insulator's, and that for electrons is the insulator's conduction edge less the channel's. By our own rule, the glass's valence edge passes over one filled level for every 20 anions, which in oxides usually puts it 0.2 to 0.7 eV under the highest, and with nitrogen can put it further. Its conduction edge passes over up to as many empty levels that are spread over fewer than ten atoms.", "notes_on_the_results": {"why_null": "Most of this design's stacks have no gap, so charge can cross their interfaces and pin the line-up. The mean barriers are left null, as are those of each stack with no gap."}, "run_times": ["r²SCAN and HSE06 on the channel's crystal in our DFT code (8 atoms): 44 s on 16 vCPUs (Intel Xeon).", "melt, quench and vibrations of the glass with PET-MAD, 6 runs (109 atoms): 1,324 to 4,031 s each on 4 vCPUs (AMD EPYC, Intel Xeon).", "r²SCAN relaxation of the glass in our DFT code, 6 runs (109 atoms): 533 to 1,363 s each on 16 vCPUs (AMD EPYC, Intel Xeon).", "levels of the glass in our DFT code, once with HSE06 and twice with dielectric-dependent PBE0, 6 runs (109 atoms): 267 to 585 s each on 16 vCPUs (AMD EPYC, Intel Xeon).", "melt and quench of the insulator on the channel with PET-MAD, 10 runs (240 atoms): 1,392 to 3,915 s each on 16 vCPUs (AMD EPYC).", "r²SCAN relaxation of the stack in our DFT code, 10 runs (240 atoms): 289 to 1,195 s each on 16 vCPUs (AMD EPYC, Intel Xeon)."]}